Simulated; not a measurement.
{"formula": "CaFeSi2O6", "space_group": "C2/c", "property": "relaxed structure and ground state", "method": {"name": "r²SCAN0", "program": "dft", "in_general": "The crystal is relaxed with density functional theory in a plane-wave PAW code, using r²SCAN0, a hybrid of r²SCAN with a quarter of exact exchange, with spin. DFT starts from a learned potential's guess (PET-MAD or PET-OMat) where that lies near the starting structure, and from the starting structure too where the guess goes far. A few collinear magnetic orders are tried wherever a moment survives, and the relaxation keeps the starting symmetry unless such an order lowers it. All this is at 0 K, for perfectly ordered crystals, without zero-point energy, spin–orbit coupling, a Hubbard U or long-range dispersion forces. Here r²SCAN relaxes each crystal first and searches its magnetic orders. r²SCAN0 then relaxes it again on a coarser k-mesh, and its energy is corrected to the usual mesh by the change that r²SCAN shows between the two. In HSE06, where we tested it, that leaves an error of about 2 meV per atom in an insulator, and up to 20 in a metal. Where both functionals give a crystal no moments and a gap of over 0.15 eV, and r²SCAN shows that the coarser mesh displaces its structure, that is corrected in the same way."}, "structure": {"cell": {"a": 9.794, "b": 8.99, "c": 5.228, "beta": 104.71}, "sites": [["Ca", "4e", 0, 0.2002, 0.25], ["Fe", "4e", 0, 0.591, 0.25], ["Si", "8f", 0.2118, 0.0925, 0.766], ["O", "8f", 0.12, 0.4091, 0.1541], ["O", "8f", 0.1362, 0.246, 0.6768], ["O", "8f", 0.1502, 0.019, 0.0054]], "relaxed_in": "r²SCAN0", "starting_structure": "a measured one from the Crystallography Open Database", "before_relaxation": {"space_group": "C2/c", "cell": {"a": 9.845, "b": 9.029, "c": 5.245, "beta": 104.78}, "sites": [["Ca", "4e", 0, 0.1997, 0.25], ["Fe", "4e", 0, 0.5925, 0.25], ["Si", "8f", 0.2122, 0.0924, 0.7675], ["O", "8f", 0.1196, 0.4099, 0.1523], ["O", "8f", 0.1372, 0.2464, 0.6768], ["O", "8f", 0.1499, 0.0197, 0.0074]]}}, "values": {"volume_Å3_per_atom": 11.13, "density_g_per_cm3": 3.7, "formation_energy_eV_per_atom": -2.985, "band_gap_eV": 4.61, "least_direct_gap_eV": 4.81, "magnetic_order": "ferromagnetic", "net_spin_moment_μB_per_formula_unit": 4.0, "largest_atomic_spin_moment_μB": 3.52}, "measured": ["Measured at 298 K: a = 9.845 Å, b = 9.029 Å, c = 5.245 Å and β = 104.78° (Redhammer, American Mineralogist, 2006; COD 9010072). The relaxed volume is 1.2% smaller. In the measured cell, the relaxed fractional coordinates put every atom within 0.02 Å of its measured place."], "notes_on_the_results": {"notes": ["Relaxed CaFeSi₂O₆: space group C2/c, 20 atoms in the primitive cell, 11.13 Å³ per atom, 3.70 g/cm³", "Neighbours: Ca has 8 O at 2.33 to 2.72 Å. Fe has 6 O (2 at 2.08, 2 at 2.14 and 2 at 2.15 Å) [FeO₆ octahedron, angles 81 to 95°]. Si has 4 O at 1.58 to 1.68 Å [SiO₄ tetrahedron, angles 104 to 117°]. O1 has 1 Si at 1.59 Å, 2 Fe at 2.14 and 2.15 Å and 1 Ca at 2.34 Å. O2 has 1 Si at 1.58 Å, 1 Fe at 2.08 Å and 1 Ca at 2.33 Å. O3 has 2 Si at 1.66 and 1.68 Å (137° apart) and 2 Ca at 2.61 and 2.72 Å. The shortest Fe–Fe distance is 3.08 Å, Si–Si 3.10 Å, Ca–Si 3.11 Å, Ca–Fe 3.22 Å and Fe–Si 3.28 Å.", "Formation energy: −2.985 eV per atom, from fcc Ca (space group Fm-3m), ferromagnetic bcc Fe (space group Im-3m), Si (space group Fd-3m) and O₂ molecules.", "Magnetism: ferromagnetic, with a net moment of 4.00 μB per formula unit (μ₀M = 0.419 T). The moments within atomic spheres, whose radii are about 0.4 of each atom's shortest bond and so grow with it, are Fe 3.52, O1 0.05, O2 0.03 μB. r²SCAN searched the magnetic orders from 11 collinear starts, and its best with opposed spins was then relaxed in r²SCAN0 too. In r²SCAN0 that lies 3.8 meV per Fe above parallel spins. r²SCAN favours opposed spins, so an order that wasn't run in r²SCAN0 may lie lower than either. So that difference isn't given as the energy between orders. In r²SCAN itself, the best order with opposed spins lies 87 meV per Fe below parallel spins. The parallel state has little or no gap there.", "r²SCAN had relaxed the crystal to 11.23 Å³ per atom.", "Band gap (r²SCAN0): 4.61 eV, from the top of the valence bands at Γ in the minority spin to the bottom of the conduction bands at Γ in the other. The least direct gap within one spin is 4.81 eV, at Γ. On this structure r²SCAN's gap is 0.16 eV, and direct, at the zone-boundary point k = (1, 0, 0). Here k is in the reciprocal axes of the conventional cell."]}, "run_times": {"this_calculation": ["r²SCAN single point, 5 runs (20 atoms): from 9 s (60 k-points, light settings) to 61 s (60 k-points, spin-polarised, light settings) on 4 vCPUs (Intel Xeon), summing to 3.1 min.", "r²SCAN single point, 16 runs (spin-polarised): from 14 s (20 atoms, 64 k-points, light settings) to 1.8 min (40 atoms, 96 k-points) on 16 vCPUs, summing to 8.3 min.", "r²SCAN relaxation, 2 runs (spin-polarised): 83 s (20 atoms, 90 k-points, 9 steps) and 2.9 min (40 atoms, 24 k-points, 11 steps) on 16 vCPUs (AMD EPYC).", "r²SCAN0 single point, 5 runs (spin-polarised): from 95 s (20 atoms, 36 k-points) to 30 min (40 atoms, 16 k-points) on 16 vCPUs (AMD EPYC), summing to 56 min.", "PBEsol+U single point, 5 runs (spin-polarised): from 6 s (20 atoms, 12 k-points) to 34 s (40 atoms, 8 k-points) on 4 vCPUs (AMD EPYC), summing to 94 s.", "PBEsol+U search for the lowest filling of the orbitals, 2 runs (spin-polarised, light settings): 30 s (20 atoms, 12 k-points) and 5.7 min (40 atoms, 8 k-points) on 4 vCPUs (AMD EPYC).", "r²SCAN0 relaxation, 2 runs (spin-polarised): 24 min (20 atoms, 32 k-points, 10 steps) and 2.4 h (40 atoms, 16 k-points, 6 steps) on 16 vCPUs.", "r²SCAN single point with band energies, 2 runs (20 atoms, 180 k-points, spin-polarised): 31 s (bands at 13 k-points) and 47 s (bands at 186 k-points) on 16 vCPUs.", "r²SCAN0 single point with band energies (20 atoms, 36 k-points, bands at 2 k-points, spin-polarised): 3.0 min on 16 vCPUs (Intel Xeon).", "Together these used 65 vCPU-hours."]}}